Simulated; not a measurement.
{"formula": "Cr2GaC", "space_group": "P6_3/mmc", "property": "relaxed structure and ground state", "method": {"name": "r²SCAN0", "program": "dft", "in_general": "The crystal is relaxed with density functional theory in a plane-wave PAW code, using r²SCAN0, a hybrid of r²SCAN with a quarter of exact exchange, with spin. DFT starts from a learned potential's guess (PET-MAD or PET-OMat) where that lies near the starting structure, and from the starting structure too where the guess goes far. A few collinear magnetic orders are tried wherever a moment survives, and the relaxation keeps the starting symmetry unless such an order lowers it. All this is at 0 K, for perfectly ordered crystals, without zero-point energy, spin–orbit coupling, a Hubbard U or long-range dispersion forces. Here r²SCAN relaxes each crystal first and searches its magnetic orders. r²SCAN0 then relaxes it again on a coarser k-mesh, and its energy is corrected to the usual mesh by the change that r²SCAN shows between the two. In HSE06, where we tested it, that leaves an error of about 2 meV per atom in an insulator, and up to 20 in a metal. Where both functionals give a crystal no moments and a gap of over 0.15 eV, and r²SCAN shows that the coarser mesh displaces its structure, that is corrected in the same way.", "caveats": ["In a magnetic alloy or element, r²SCAN0 has several states of the d orbitals, and one of lower symmetry may lie below this one. In our tests in HSE06 one did in four of eight such metals, by 0.04 to 0.21 eV per atom. Opposed spins can themselves lower the symmetry and reach such a state, so the difference between the two orders may be off by as much."]}, "notes": ["In a magnetic alloy or element, r²SCAN0 has several states of the d orbitals, and one of lower symmetry may lie below this one. In our tests in HSE06 one did in four of eight such metals, by 0.04 to 0.21 eV per atom. Opposed spins can themselves lower the symmetry and reach such a state, so the difference between the two orders may be off by as much.", "r²SCAN0 began from r²SCAN's result, and ran on a coarser k-mesh. Its energy is corrected to the usual mesh by the change that r²SCAN shows between the two, which in a metal leaves it uncertain by 5 to 20 meV per atom."], "values": {"volume_Å3_per_atom": 12.57, "density_g_per_cm3": 6.13, "formation_energy_eV_per_atom": 0.032, "band_gap_eV": 0.0, "magnetic_order": "antiferromagnetic", "net_spin_moment_μB_per_formula_unit": 0.0, "largest_atomic_spin_moment_μB": 2.51}, "structure": {"cell": {"a": 2.986, "c": 13.023}, "sites": [["Cr", "4f", "1/3", "2/3", 0.583], ["Ga", "2c", "1/3", "2/3", 0.25], ["C", "2a", 0, 0, 0]], "relaxed_in": "r²SCAN0", "starting_structure": "a calculated one from the Materials Project", "before_relaxation": {"space_group": "P6_3/mmc", "cell": {"a": 2.843, "c": 12.421}, "sites": [["Cr", "4f", "1/3", "2/3", 0.5855], ["Ga", "2c", "1/3", "2/3", 0.25], ["C", "2a", 0, 0, 0]]}}, "notes_on_the_results": {"notes": ["Relaxed Cr₂GaC: space group P6_3/mmc, 8 atoms in the primitive cell, 12.57 Å³ per atom, 6.13 g/cm³", "Neighbours: Cr has 3 C at 2.04 Å, 9 Cr (3 at 2.77 and 6 at 2.99 Å) and 3 Ga at 2.77 Å. Ga has 6 Cr at 2.77 Å and 6 Ga at 2.99 Å [anticuboctahedron]. C has 6 Cr at 2.04 Å [CCr₆ octahedron, angles 86 to 94°].", "Formation energy: 0.032 eV per atom, from antiferromagnetic bcc Cr (space group Im-3m), α-Ga (space group Cmce) and graphite (space group P6_3/mmc).", "Magnetism: antiferromagnetic, with no net moment. Spins are opposed in all of the Cr–Cr pairs at 2.77 Å and in none at 2.99 Å. The spins form (001) layers 2.2 to 4.3 Å apart, two up and two down. The moments within atomic spheres, whose radii are about 0.4 of each atom's shortest bond and so grow with it, are Cr ±2.51, Ga ±0.12 μB. r²SCAN searched the magnetic orders from 15 collinear starts, and its best with opposed spins was then relaxed in r²SCAN0, as were parallel spins. In r²SCAN0 it lies 132 meV per Cr below them, give or take 40 on these k-meshes. In r²SCAN itself, the best order with opposed spins lies 102 meV per Cr below parallel spins.", "r²SCAN had relaxed the crystal to 11.86 Å³ per atom.", "Band gap (r²SCAN0): none, so it is a metal."]}, "run_times": {"this_calculation": ["r²SCAN single point, 24 runs: from 4 s (8 atoms, 432 k-points, spin-polarised, light settings) to 68 s (8 atoms, 1,156 k-points, spin-polarised) on 4 vCPUs, summing to 6.8 min.", "r²SCAN relaxation, 6 runs (spin-polarised): from 26 s (8 atoms, 507 k-points, 6 steps) to 66 s (16 atoms, 216 k-points, 7 steps) on 4 vCPUs, summing to 3.9 min.", "r²SCAN relaxation, 2 runs (spin-polarised): 10 s (8 atoms, 507 k-points, 5 steps) and 21 s (16 atoms, 180 k-points, 9 steps) on 16 vCPUs (AMD EPYC).", "r²SCAN relaxation, with its SCF unconverged (8 atoms, 507 k-points, spin-polarised): 2.5 min on 4 vCPUs (Intel Xeon 6975P-C).", "r²SCAN relaxation (8 atoms, 507 k-points, spin-polarised, 6 steps): 2.2 min on 16 vCPUs (AMD EPYC).", "r²SCAN0 single point, 6 runs (8 atoms, 162 k-points, spin-polarised): 1.8 to 4.8 min each on 16 vCPUs, summing to 19 min.", "r²SCAN0 relaxation, 2 runs (8 atoms, 162 k-points, spin-polarised, 6 steps): 7.2 to 9.1 min each on 16 vCPUs.", "Together these used 11 vCPU-hours."]}}